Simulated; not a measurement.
{"formula": "Y3IrS2", "space_group": "I4/mmm", "property": "electric field gradients and quadrupole couplings", "method": {"name": "r²SCAN", "program": "dft", "known_error": "These runs use's own PAW data, which differ from the ground state's."}, "notes": ["The gradients are for atoms at rest. Vzz is the tensor's principal value of largest size. A coupling is the size of eQVzz/h, for the isotope's tabulated quadrupole moment Q (Stone, IAEA, INDC(NDS)-0833, 2021). A site's number counts its element's sites in the structure's order.", "Spin–orbit coupling is left out, which can move the gradients at and beside Ir. In our tests it moved some heavy elements' by next to nothing, and Bi's in Bi₂Se₃ by over half."], "caution": "Some of these results are doubtful; see the notes after them.", "structure": {"cell": {"a": 3.978, "c": 16.925}, "sites": [["Y", "2a", 0, 0, 0], ["Y", "4e", 0, 0, 0.3411], ["Ir", "2b", 0, 0, 0.5], ["S", "4e", 0, 0, 0.1743]], "relaxed_in": "r²SCAN", "starting_structure": "a calculated one from the Alexandria database"}, "values": {"sites": {"Y1": {"Vzz_1e21_V_per_m2": 9.81, "asymmetry": 0.0}, "Y2": {"Vzz_1e21_V_per_m2": -2.84, "asymmetry": 0.0}, "Ir": {"Vzz_1e21_V_per_m2": 23.5, "asymmetry": 0.0, "Vzz_axis": "along c (towards a neighbouring Y)", "isotope": "191Ir", "quadrupole_coupling_size_MHz": 463, "highest_NQR_line_MHz": 231}, "S": {"Vzz_1e21_V_per_m2": -1.21, "asymmetry": 0.0, "isotope": "33S", "quadrupole_coupling_size_MHz": 2.02, "highest_NQR_line_MHz": 1.01}}}, "ground_state": {"method": "r²SCAN", "program": "dft", "energy_above_hull_meV_per_atom": 55, "magnetic_order": "none"}, "notes_on_the_results": {"notes": ["At Ir, a coarser mesh of k-points changes the gradient by 5%.", "By Löwdin's projections in the DFT code, Ir's d orbitals hold 8.25 electrons, and dxy + dx²−y² − (dxz + dyz)/2 − dz² is +0.10, with z along the axis of Vzz. These counts move charge from anions to cations, so they compare only between sites with like neighbours, and to about 0.03 electron. A positive imbalance makes Vzz more positive, but uneven p orbitals, which aren't counted, often outweigh it.", "The gradient at Ir is less sure than the known error says.", "At Y1, Y2 and S, a coarser mesh of k-points may change the gradient by up to a quarter, or by 0.04 × 10²¹ V/m² where it is small."]}, "run_times": {"this_property": ["r²SCAN single point with electric field gradients (6 atoms, 3,087 k-points): 32 s on 4 vCPUs (Intel Xeon).", "r²SCAN single point with electric field gradients on a coarser k-mesh as a check (6 atoms, 1,600 k-points): 15 s on 4 vCPUs (Intel Xeon).", "r²SCAN single point (6 atoms, 675 k-points): 11 s on 4 vCPUs (AMD EPYC).", "Together these used 3.9 vCPU-minutes."]}}